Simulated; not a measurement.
{"subject": "A step of wet etching: the Si–O bond of Si(CH₂CH₂CF₃)(OH)₂–OSiH₃, attacked in water by HF, with 3 further water molecules", "context": "The cluster is a free molecule that stands for one site of a low-k film or a silane's monolayer, with no lattice to hold it. The etchant is met in dilute HF. Clusters and etchants are crossed systematically, so this needn't be a workable etch, and one step's rate isn't a film's etch rate.", "cluster_smiles": "O[Si:1](O)(CCC(F)(F)F)[O:2][SiH3]", "etchant_smiles": "[FH:3]", "numbered_atoms": "1 is the centre, 2 leaves it, and 3 or an atom like it attacks. Protons on N, O, S and halogens are free to move, so the names are of the starting forms.", "total_charge": 0, "method": {"search": "A learned potential (OrbMol-v2), with a correction for the solvent that we fitted to DFT, searched at random for the complexes, intermediates and saddles, with protons passing directly or by way of the other molecules. It kept only paths on which the named etchant breaks the named bond, though a water may bind the centre too, and which leave the cluster's other bonds whole. So an attack by another of the molecules, on another bond or on a capping group may be faster. Most of that search ran on a quicker network that we taught to copy the potential, which then refined the lowest. All structures are closed shells, so no path by way of radicals, or of the solid's own electrons and holes, was searched.", "structures_and_vibrations": "B3LYP-D4 in PySCF, in a C-PCM continuum of water with SMD's radii (but at least 2 Å for metals), then converged the lowest candidates, followed each saddle downhill to both its ends by relaxations in short steps, and gave the vibrations, by differences of its forces. Its basis is def2-SVP on H to F, and def2-TZVP on heavier atoms without the main groups' f functions, with diffuse functions on N, chalcogens and halogens. Every structure, vibration and energy here is from DFT or beyond. ", "energies": "Final energies are single points by PySCF, in the def2-TZVPD basis with density fitting, in SMD's continuum of water at 25 °C, with SMD18's radii for Br and I and at least 2 Å for each metal. Elements past Kr have def2's scalar-relativistic core potentials, and there is no other relativity, no spin–orbit coupling and no counterpoise correction. The second continuum is C-PCM, with 1.2 times the van der Waals radii (1.32 Å for H, and at least 2.4 Å for metals) and no surface tensions. The values in a vacuum are on the same structures. There most ions with two or more negative charges don't bind their last electrons, which only the basis holds in. CCSD(T) is a composite estimate of its basis limit in a vacuum, with ωB97M-V's solvation energy added: Hartree–Fock in quadruple zeta, MP2's correlation extrapolated from triple and quadruple zeta (both by PySCF), and Psi4's DLPNO-CCSD(T) less its local MP2 in triple zeta, with its normal cut-offs, but for a tight one on pairs and looser ones on triples. The bases are jun-cc-pV(n+d)Z for H, B to F and Al to Cl, cc-pwCVnZ for the d block, and aug-cc-pwCVnZ less its highest diffuse shell for the heavier p block, with core potentials from Cu on. The d block's outer cores and the heavier p block's d shells are correlated, and other cores are frozen. On 14 small reactions of ours, the local approximation was 0.014 eV (0.6% of their mean size) from canonical CCSD(T) on average, and at most 0.04 eV (3%), and bound every complex a little too weakly.", "charges_and_bond_orders": "Charges, Wiberg's bond orders (both in intrinsic atomic orbitals) and frontier levels are ωB97M-V's in SMD. Atoms are numbered by their lines in that point's own structure, and angles are in degrees.", "free_energies": "A free energy adds to each method's energy the zero-point and thermal terms of a rigid rotor and harmonic oscillator, with Grimme's free-rotor entropy for soft modes, at 1 mol/L. Each state is the lowest arrangement that was found for it, with no symmetry number or entropy of conformers, so values are for one bond. Changes of conformer and of hydrogen bonds, the moves of protons away from an intermediate's centre or within the reactants' and products' complexes, and a metal's uptake of water are all taken to be fast.", "barriers_and_rates": "The barrier is the largest rise in free energy along the path, from the separate reactants, their complex, or any intermediate that is reached before that rise's top. B3LYP-D4, with estimated thermal terms, judges which minima off the path are so reached. But where such a minimum seemed deep enough to raise the barrier, and its way in lay within about 30 kJ/mol of that top, ωB97M-V at 25 °C settles it for all methods. Every method's barrier is along the path that is lowest by ωB97M-V, which needn't be its own lowest. Rates are Eyring's, with no tunnelling or recrossing. The continuum is that of pure water at 25 °C at every temperature, which is a rough stand-in for a hot or concentrated bath, and its own entropy is counted in the energy. Bringing molecules together costs a gas's entropy here, so a barrier from the separate reactants probably grows too fast with temperature, by roughly 15 kJ/mol in 100 K, and these rates give no reliable activation energy."}, "known_errors": "These calculations missed their check against measurements, in every method. On 31 measured rates of molecules in water, ωB97M-V's barriers are 13 kJ/mol (17%) off on average, which is over a hundredfold in rate. It orders 49 of 53 clearly different pairs of molecules' rates rightly, but its differences are about as far off as the measured ones are large. Against 19 etch rates of Si, Ge and their compounds, each taken as one site's barrier, it's 27 kJ/mol (30%) off, and orders only 16 of 21 clear pairs rightly, so it doesn't predict selectivities. Its 22 activation energies are 30 kJ/mol (51%) too low on average. No molecule tested an oxidation, fluoride's attack on Si, or any bond of Si or Ge but Si–O, and nothing tested HfO₂, ZrO₂, a low-k film or any III–V compound but AlN. For Si–O bonds, ωB97M-V's barriers are 13 kJ/mol (19%) too high on average for four methylsiloxanes with H₃O⁺ and OH⁻, but 30 (30%) too low against six etch rates of silica. In our own tests, three new searches in place of the one, with an earlier and less thorough way of following them up, moved 102 barriers by 4 kJ/mol (6%) on average, 13 of them by over 10, and by at most 26. Converging and vibrating the structures again in a triple-zeta basis on every atom moved 21 smaller cases' barriers by 1.2 kJ/mol (1.4%) on average, and by at most 4. The forces leave out the grid's response. Adding it, on a finer grid, moved 34 structures' free energies by 0.3 kJ/mol on average (0.4% of a typical barrier), and by at most 3.", "separate_reactants": {"about": "The zero of every level is the cluster alone at 1 mol/L, and the etchant together with its waters at 1 mol/L, each in the continuum.", "cluster": {"centre": "Si2", "centre's_charge": 1.87, "centre's_neighbours": [{"atoms": "Si2–O10", "group": "O(Si), which leaves", "length_ang": 1.628, "bond_order": 0.73, "charge": -1.02, "hydrogen_bonds_accepted": 0}, {"atoms": "Si2–O1", "group": "OH", "length_ang": 1.647, "bond_order": 0.75, "charge": -0.91, "hydrogen_bonds_accepted": 0, "angle_from_the_leaving_atom": 105}, {"atoms": "Si2–O3", "group": "OH", "length_ang": 1.644, "bond_order": 0.76, "charge": -0.91, "hydrogen_bonds_accepted": 0, "angle_from_the_leaving_atom": 109}, {"atoms": "Si2–C4", "group": "CH₂(C)", "length_ang": 1.853, "bond_order": 0.76, "charge": -0.75, "angle_from_the_leaving_atom": 112}], "highest_filled_eV": -10.877, "lowest_empty_eV": 0.72, "imaginary_modes_counted_as_real_per_cm": ["7i"]}, "etchant_with_its_waters": {"molecules": "HF + 3 H₂O", "highest_filled_eV": -11.694}}, "mechanism": "associative: the centre takes a new group, and the bond breaks afterwards", "lowest_path_found": [{"point": "the reactants' complex", "molecules": "Si₂C₃H₉O₃F₃ + HF + 3 H₂O", "free_energy_at_25_C_kJ_per_mol": {"ωB97M-V": 23.5, "PBE0-D3(BJ)": 17.8, "r²SCAN-D4": 14.4, "LC-ωPBE-D3(BJ)": 23.0, "ωB97M-V in C-PCM": 28.4}, "energy_without_thermal_terms_by_ωB97M-V_kJ_per_mol": -38.8, "centre": "Si2", "centre's_charge": 1.84, "centre's_neighbours": [{"atoms": "Si2–O10", "group": "O(Si), which leaves", "length_ang": 1.633, "bond_order": 0.73, "charge": -1.01, "hydrogen_bonds_accepted": 0}, {"atoms": "Si2–O1", "group": "OH", "length_ang": 1.64, "bond_order": 0.78, "charge": -0.93, "hydrogen_bonds_accepted": 0, "angle_from_the_leaving_atom": 112}, {"atoms": "Si2–O3", "group": "OH", "length_ang": 1.65, "bond_order": 0.73, "charge": -0.9, "hydrogen_bonds_accepted": 1, "angle_from_the_leaving_atom": 106}, {"atoms": "Si2–C4", "group": "CH₂(C)", "length_ang": 1.853, "bond_order": 0.76, "charge": -0.74, "angle_from_the_leaving_atom": 108}]}, {"point": "saddle 1", "what": "Between the two ends of its descents, Si2–F12 forms and H29 moves from F12 to O14.", "unstable_mode_per_cm": "154i", "that_mode_mostly_changes": ["Si2–F12", "F12–H29"], "free_energy_at_25_C_kJ_per_mol": {"ωB97M-V": 62.0, "PBE0-D3(BJ)": 65.7, "r²SCAN-D4": 56.7, "LC-ωPBE-D3(BJ)": 66.8, "ωB97M-V in C-PCM": 71.2}, "energy_without_thermal_terms_by_ωB97M-V_kJ_per_mol": -3.9, "centre": "Si2", "centre's_charge": 1.82, "centre's_neighbours": [{"atoms": "Si2–O10", "group": "O(Si), which leaves", "length_ang": 1.688, "bond_order": 0.63, "charge": -1.03, "hydrogen_bonds_accepted": 0}, {"atoms": "Si2–O1", "group": "OH", "length_ang": 1.662, "bond_order": 0.74, "charge": -0.91, "hydrogen_bonds_accepted": 0, "angle_from_the_leaving_atom": 97}, {"atoms": "Si2–O3", "group": "OH", "length_ang": 1.68, "bond_order": 0.69, "charge": -0.87, "hydrogen_bonds_accepted": 1, "angle_from_the_leaving_atom": 97}, {"atoms": "Si2–C4", "group": "CH₂(C)", "length_ang": 1.873, "bond_order": 0.74, "charge": -0.73, "angle_from_the_leaving_atom": 103}, {"atoms": "Si2–F12", "group": "F", "length_ang": 2.168, "bond_order": 0.22, "charge": -0.64, "hydrogen_bonds_accepted": 1, "angle_from_the_leaving_atom": 175}], "other_changing_bonds": [{"atoms": "F12–H29", "length_ang": 1.317, "bond_order": 0.26}, {"atoms": "O14–H29", "length_ang": 1.078, "bond_order": 0.56}]}, {"point": "intermediate 1", "what": "an adduct", "molecules": "Si₂C₃H₉O₃F₄⁻ + H₃O⁺ + 2 H₂O", "free_energy_at_25_C_kJ_per_mol": {"ωB97M-V": 56.7, "PBE0-D3(BJ)": 59.0, "r²SCAN-D4": 51.3, "LC-ωPBE-D3(BJ)": 60.3, "ωB97M-V in C-PCM": 63.8}, "energy_without_thermal_terms_by_ωB97M-V_kJ_per_mol": -16.5, "centre": "Si2", "centre's_charge": 1.82, "centre's_neighbours": [{"atoms": "Si2–O10", "group": "O(Si), which leaves", "length_ang": 1.808, "bond_order": 0.47, "charge": -0.99, "hydrogen_bonds_accepted": 1}, {"atoms": "Si2–O1", "group": "OH", "length_ang": 1.683, "bond_order": 0.7, "charge": -0.9, "hydrogen_bonds_accepted": 0, "angle_from_the_leaving_atom": 88}, {"atoms": "Si2–O3", "group": "OH", "length_ang": 1.701, "bond_order": 0.67, "charge": -0.87, "hydrogen_bonds_accepted": 1, "angle_from_the_leaving_atom": 88}, {"atoms": "Si2–C4", "group": "CH₂(C)", "length_ang": 1.889, "bond_order": 0.72, "charge": -0.73, "angle_from_the_leaving_atom": 93}, {"atoms": "Si2–F12", "group": "F", "length_ang": 1.764, "bond_order": 0.46, "charge": -0.67, "hydrogen_bonds_accepted": 0, "angle_from_the_leaving_atom": 174}], "imaginary_modes_counted_as_real_per_cm": ["15i"]}, {"point": "saddle 2", "what": "Between the two ends of its descents, H28 moves from O14 to O10.", "unstable_mode_per_cm": "551i", "that_mode_mostly_changes": ["O14–H28", "O10–H28"], "free_energy_at_25_C_kJ_per_mol": {"ωB97M-V": 50.7, "PBE0-D3(BJ)": 52.7, "r²SCAN-D4": 45.5, "LC-ωPBE-D3(BJ)": 53.4, "ωB97M-V in C-PCM": 53.7}, "energy_without_thermal_terms_by_ωB97M-V_kJ_per_mol": -14.7, "note": "By ωB97M-V, with the thermal terms, it lies under a neighbouring minimum, and so is no barrier from that side.", "centre": "Si2", "centre's_charge": 1.83, "centre's_neighbours": [{"atoms": "Si2–O10", "group": "OH(Si), which leaves", "length_ang": 1.882, "bond_order": 0.41, "charge": -0.92, "hydrogen_bonds_accepted": 0}, {"atoms": "Si2–O1", "group": "OH", "length_ang": 1.689, "bond_order": 0.69, "charge": -0.87, "hydrogen_bonds_accepted": 1, "angle_from_the_leaving_atom": 87}, {"atoms": "Si2–O3", "group": "OH", "length_ang": 1.676, "bond_order": 0.71, "charge": -0.89, "hydrogen_bonds_accepted": 0, "angle_from_the_leaving_atom": 85}, {"atoms": "Si2–C4", "group": "CH₂(C)", "length_ang": 1.882, "bond_order": 0.73, "charge": -0.73, "angle_from_the_leaving_atom": 91}, {"atoms": "Si2–F12", "group": "F", "length_ang": 1.733, "bond_order": 0.49, "charge": -0.66, "hydrogen_bonds_accepted": 0, "angle_from_the_leaving_atom": 174}], "other_changing_bonds": [{"atoms": "O10–H28", "length_ang": 1.198, "bond_order": 0.42}, {"atoms": "O14–H28", "length_ang": 1.216, "bond_order": 0.41}]}, {"point": "intermediate 2", "what": "an adduct", "molecules": "Si₂C₃H₁₀O₃F₄ + 3 H₂O", "free_energy_at_25_C_kJ_per_mol": {"ωB97M-V": 48.4, "PBE0-D3(BJ)": 54.7, "r²SCAN-D4": 50.0, "LC-ωPBE-D3(BJ)": 52.9, "ωB97M-V in C-PCM": 48.3}, "energy_without_thermal_terms_by_ωB97M-V_kJ_per_mol": -23.6, "centre": "Si2", "centre's_charge": 1.84, "centre's_neighbours": [{"atoms": "Si2–O10", "group": "OH(Si), which leaves", "length_ang": 1.988, "bond_order": 0.32, "charge": -0.85, "hydrogen_bonds_accepted": 0}, {"atoms": "Si2–O1", "group": "OH", "length_ang": 1.667, "bond_order": 0.72, "charge": -0.89, "hydrogen_bonds_accepted": 0, "angle_from_the_leaving_atom": 82}, {"atoms": "Si2–O3", "group": "OH", "length_ang": 1.676, "bond_order": 0.7, "charge": -0.87, "hydrogen_bonds_accepted": 1, "angle_from_the_leaving_atom": 85}, {"atoms": "Si2–C4", "group": "CH₂(C)", "length_ang": 1.873, "bond_order": 0.74, "charge": -0.73, "angle_from_the_leaving_atom": 88}, {"atoms": "Si2–F12", "group": "F", "length_ang": 1.701, "bond_order": 0.52, "charge": -0.64, "hydrogen_bonds_accepted": 0, "angle_from_the_leaving_atom": 174}]}, {"point": "saddle 3", "what": "Between the two ends of its descents, Si2–O10 breaks.", "unstable_mode_per_cm": "109i", "that_mode_mostly_changes": ["Si2–O10"], "free_energy_at_25_C_kJ_per_mol": {"ωB97M-V": 47.7, "PBE0-D3(BJ)": 56.6, "r²SCAN-D4": 51.1, "LC-ωPBE-D3(BJ)": 56.2, "ωB97M-V in C-PCM": 46.4}, "energy_without_thermal_terms_by_ωB97M-V_kJ_per_mol": -19.1, "note": "By ωB97M-V, with the thermal terms, it lies under a neighbouring minimum, and so is no barrier from that side.", "centre": "Si2", "centre's_charge": 1.87, "centre's_neighbours": [{"atoms": "Si2–O10", "group": "OH(Si), which leaves", "length_ang": 2.349, "bond_order": 0.17, "charge": -0.88, "hydrogen_bonds_accepted": 0}, {"atoms": "Si2–O1", "group": "OH", "length_ang": 1.649, "bond_order": 0.74, "charge": -0.89, "hydrogen_bonds_accepted": 0, "angle_from_the_leaving_atom": 77}, {"atoms": "Si2–O3", "group": "OH", "length_ang": 1.658, "bond_order": 0.72, "charge": -0.87, "hydrogen_bonds_accepted": 1, "angle_from_the_leaving_atom": 80}, {"atoms": "Si2–C4", "group": "CH₂(C)", "length_ang": 1.861, "bond_order": 0.77, "charge": -0.73, "angle_from_the_leaving_atom": 82}, {"atoms": "Si2–F12", "group": "F", "length_ang": 1.659, "bond_order": 0.57, "charge": -0.62, "hydrogen_bonds_accepted": 0, "angle_from_the_leaving_atom": 175}]}, {"point": "the products' complex", "molecules": "SiC₃H₆O₂F₄ + SiH₄O + 3 H₂O", "free_energy_at_25_C_kJ_per_mol": {"ωB97M-V": 14.0, "PBE0-D3(BJ)": 12.1, "r²SCAN-D4": 9.7, "LC-ωPBE-D3(BJ)": 18.6, "ωB97M-V in C-PCM": 15.9}, "energy_without_thermal_terms_by_ωB97M-V_kJ_per_mol": -52.3, "centre": "Si2", "centre's_charge": 1.9, "centre's_neighbours": [{"atoms": "Si2–O10", "group": "OH(Si), which leaves", "length_ang": 4.191, "bond_order": 0, "charge": -0.91, "hydrogen_bonds_accepted": 1}, {"atoms": "Si2–O1", "group": "OH", "length_ang": 1.632, "bond_order": 0.78, "charge": -0.91, "hydrogen_bonds_accepted": 1}, {"atoms": "Si2–O3", "group": "OH", "length_ang": 1.626, "bond_order": 0.8, "charge": -0.93, "hydrogen_bonds_accepted": 0}, {"atoms": "Si2–C4", "group": "CH₂(C)", "length_ang": 1.85, "bond_order": 0.77, "charge": -0.75}, {"atoms": "Si2–F12", "group": "F", "length_ang": 1.624, "bond_order": 0.61, "charge": -0.59, "hydrogen_bonds_accepted": 0}]}], "barrier": {"at_25_C_kJ_per_mol": {"ωB97M-V": 62.0, "PBE0-D3(BJ)": 65.7, "r²SCAN-D4": 56.7, "LC-ωPBE-D3(BJ)": 66.8, "ωB97M-V in C-PCM": 71.2}, "range_over_the_methods_kJ_per_mol": 14.5, "that_range_as_percent_of_ωB97M-V's_barrier": 23, "by_ωB97M-V_it_runs": "from the separate reactants to saddle 1", "its_parts_by_ωB97M-V_kJ_per_mol": {"energy_in_a_vacuum": -0.1, "the_continuum": -3.9, "zero_point_energy": 10.0, "thermal_enthalpy": -1.8, "minus_T_times_entropy": 57.7}, "the_same_rise_by_the_structures'_B3LYP-D4_kJ_per_mol": 69.3}, "rates": [{"celsius": 25, "barrier_by_ωB97M-V_kJ_per_mol": 62.0, "log10_of_the_rate_per_second_with_1_mol_per_L_of_etchant": {"ωB97M-V": 1.9, "PBE0-D3(BJ)": 1.3, "r²SCAN-D4": 2.9, "LC-ωPBE-D3(BJ)": 1.1, "ωB97M-V in C-PCM": 0.3}, "log10_of_the_dilute_rate_constant_from_the_separate_reactants_by_ωB97M-V_L_per_mol_s": 1.9}, {"celsius": 80, "barrier_by_ωB97M-V_kJ_per_mol": 73.0, "log10_of_the_rate_per_second_with_1_mol_per_L_of_etchant": {"ωB97M-V": 2.1, "PBE0-D3(BJ)": 1.5, "r²SCAN-D4": 2.8, "LC-ωPBE-D3(BJ)": 1.4, "ωB97M-V in C-PCM": 0.7}}], "another_path": {"mechanism": "associative: the centre takes a new group, and the bond breaks afterwards", "points": ["the reactants' complex", {"point": "saddle 4", "what": "Between the two ends of its descents, Si2–F12 forms, H26 moves from F12 to O13, H28 moves from O15 to O3 and H30 moves from O13 to O15.", "unstable_mode_per_cm": "471i", "that_mode_mostly_changes": ["O15–H30", "O13–H30"], "free_energy_at_25_C_kJ_per_mol": {"ωB97M-V": 68.1, "PBE0-D3(BJ)": 70.5, "r²SCAN-D4": 59.0, "LC-ωPBE-D3(BJ)": 70.9, "ωB97M-V in C-PCM": 77.6}, "energy_without_thermal_terms_by_ωB97M-V_kJ_per_mol": 8.3, "centre": "Si2", "centre's_charge": 1.81, "centre's_neighbours": [{"atoms": "Si2–O10", "group": "O(Si), which leaves", "length_ang": 1.725, "bond_order": 0.58, "charge": -1.04, "hydrogen_bonds_accepted": 0}, {"atoms": "Si2–O1", "group": "OH", "length_ang": 1.682, "bond_order": 0.71, "charge": -0.91, "hydrogen_bonds_accepted": 0, "angle_from_the_leaving_atom": 92}, {"atoms": "Si2–O3", "group": "OH", "length_ang": 1.693, "bond_order": 0.67, "charge": -0.87, "hydrogen_bonds_accepted": 1, "angle_from_the_leaving_atom": 94}, {"atoms": "Si2–C4", "group": "CH₂(C)", "length_ang": 1.886, "bond_order": 0.72, "charge": -0.73, "angle_from_the_leaving_atom": 99}, {"atoms": "Si2–F12", "group": "F", "length_ang": 1.898, "bond_order": 0.35, "charge": -0.63, "hydrogen_bonds_accepted": 1, "angle_from_the_leaving_atom": 176}], "other_changing_bonds": [{"atoms": "O3–H28", "length_ang": 1.573, "bond_order": 0.16}, {"atoms": "F12–H26", "length_ang": 1.496, "bond_order": 0.16}, {"atoms": "O13–H30", "length_ang": 1.172, "bond_order": 0.45}, {"atoms": "O15–H30", "length_ang": 1.25, "bond_order": 0.38}]}, {"point": "intermediate 3", "what": "an adduct", "molecules": "Si₂C₃H₁₀O₃F₄ + 3 H₂O", "free_energy_at_25_C_kJ_per_mol": {"ωB97M-V": 31.9, "PBE0-D3(BJ)": 40.0, "r²SCAN-D4": 32.7, "LC-ωPBE-D3(BJ)": 39.6, "ωB97M-V in C-PCM": 32.2}, "energy_without_thermal_terms_by_ωB97M-V_kJ_per_mol": -41.0, "centre": "Si2", "centre's_charge": 1.83, "centre's_neighbours": [{"atoms": "Si2–O10", "group": "O(Si), which leaves", "length_ang": 1.66, "bond_order": 0.69, "charge": -1.02, "hydrogen_bonds_accepted": 0}, {"atoms": "Si2–O1", "group": "OH", "length_ang": 1.678, "bond_order": 0.71, "charge": -0.87, "hydrogen_bonds_accepted": 1, "angle_from_the_leaving_atom": 119}, {"atoms": "Si2–O3", "group": "OH₂", "length_ang": 1.951, "bond_order": 0.36, "charge": -0.72, "hydrogen_bonds_accepted": 0, "angle_from_the_leaving_atom": 85}, {"atoms": "Si2–C4", "group": "CH₂(C)", "length_ang": 1.875, "bond_order": 0.74, "charge": -0.73, "angle_from_the_leaving_atom": 120}, {"atoms": "Si2–F12", "group": "F", "length_ang": 1.717, "bond_order": 0.5, "charge": -0.64, "hydrogen_bonds_accepted": 0, "angle_from_the_leaving_atom": 93}]}, {"point": "saddle 5", "what": "Between the two ends of its descents, H25 moves from O1 to O15.", "unstable_mode_per_cm": "429i", "that_mode_mostly_changes": ["O15–H25", "O1–H25"], "free_energy_at_25_C_kJ_per_mol": {"ωB97M-V": 54.4, "PBE0-D3(BJ)": 55.7, "r²SCAN-D4": 47.0, "LC-ωPBE-D3(BJ)": 55.2, "ωB97M-V in C-PCM": 60.5}, "energy_without_thermal_terms_by_ωB97M-V_kJ_per_mol": -11.6, "note": "By ωB97M-V, with the thermal terms, it lies under a neighbouring minimum, and so is no barrier from that side.", "centre": "Si2", "centre's_charge": 1.84, "centre's_neighbours": [{"atoms": "Si2–O10", "group": "O(Si), which leaves", "length_ang": 1.755, "bond_order": 0.53, "charge": -1.02, "hydrogen_bonds_accepted": 1}, {"atoms": "Si2–O1", "group": "OH₂", "length_ang": 1.75, "bond_order": 0.57, "charge": -0.75, "hydrogen_bonds_accepted": 0, "angle_from_the_leaving_atom": 87}, {"atoms": "Si2–O3", "group": "OH", "length_ang": 1.68, "bond_order": 0.72, "charge": -0.9, "hydrogen_bonds_accepted": 0, "angle_from_the_leaving_atom": 91}, {"atoms": "Si2–C4", "group": "CH₂(C)", "length_ang": 1.884, "bond_order": 0.73, "charge": -0.73, "angle_from_the_leaving_atom": 94}, {"atoms": "Si2–F12", "group": "F", "length_ang": 1.751, "bond_order": 0.47, "charge": -0.67, "hydrogen_bonds_accepted": 0, "angle_from_the_leaving_atom": 171}], "other_changing_bonds": [{"atoms": "O1–H25", "length_ang": 1.188, "bond_order": 0.42}, {"atoms": "O15–H25", "length_ang": 1.22, "bond_order": 0.4}]}, "intermediate 1", "saddle 2", "intermediate 2", "saddle 3", "the products' complex"], "barrier_at_25_C_kJ_per_mol": {"ωB97M-V": 68.1, "PBE0-D3(BJ)": 70.5, "r²SCAN-D4": 59.0, "LC-ωPBE-D3(BJ)": 70.9, "ωB97M-V in C-PCM": 77.6}}, "net_reaction": {"about": "That bond's reaction with the neutral reagent, between separate molecules in the continuum with no explicit water, each at 1 mol/L but for water, which is pure. Against eight measured equilibria, ωB97M-V's net reactions are 28 kJ/mol (109%) too favourable for the four in which HF replaces a borate's OH, and 6 (47%) off on average for the rest. Against the NBS tables (Wagman et al., J. Phys. Chem. Ref. Data 11, Suppl. 2, 1982), ωB97M-V in SMD hydrates a lone HF 14 kJ/mol (43%) too weakly, and a water 4 kJ/mol (16%) too strongly, which by itself makes the side with HF too high.", "smiles": "F + O[Si](O)(CCC(F)(F)F)O[SiH3] >> O[SiH3] + O[Si](O)(F)CCC(F)(F)F", "free_energy_at_25_C_kJ_per_mol": {"ωB97M-V": -30.4, "PBE0-D3(BJ)": -28.3, "r²SCAN-D4": -33.3, "LC-ωPBE-D3(BJ)": -27.0, "CCSD(T)": -28.4, "ωB97M-V in C-PCM": -27.0}, "energy_without_thermal_terms_by_ωB97M-V_kJ_per_mol": -25.6}, "other_saddles_or_held_points": {"about": "These are the structures' own B3LYP-D4 energies, with no thermal terms, above the reactants' complex. None is on the paths above.", "list": [{"between": ["the reactants' complex", "intermediate 2"], "is_a_saddle": true, "energy_kJ_per_mol": 73.9, "changing_bonds_ang": ["Si–F 2.36", "O–H 1.10", "O–H 1.35"]}]}, "starts_in_the_search": 9814, "series": ["Si(OH)₂R–OSiH₃, in which what changes is the group R on the centre", "Si(CH₂CH₂CF₃)(OH)₂–OSiH₃ with each etchant"], "structures_ang": {"the separate cluster": ["O -0.792 2.038 1.823", "Si 0.212 1.144 0.870", "O 1.757 1.158 1.431", "C -0.317 -0.629 0.783", "C 0.558 -1.507 -0.119", "C 0.096 -2.942 -0.183", "F 0.895 -3.696 -0.977", "F 0.086 -3.548 1.030", "F -1.160 -3.069 -0.678", "O 0.158 1.873 -0.585", "Si -0.651 2.326 -1.943", "H -0.888 1.791 2.756", "H 2.221 2.004 1.524", "H -0.327 -1.026 1.813", "H -1.362 -0.640 0.431", "H 0.568 -1.137 -1.156", "H 1.601 -1.532 0.231", "H -1.427 1.180 -2.474", "H -1.574 3.444 -1.630", "H 0.345 2.767 -2.946"], "the reactants' complex": ["O 1.324 -0.529 0.720", "Si -0.287 -0.381 0.453", "O -0.567 0.778 -0.687", "C -1.120 0.008 2.062", "C -0.646 1.328 2.682", "C -1.354 1.679 3.966", "F -2.692 1.835 3.807", "F -0.897 2.843 4.490", "F -1.197 0.740 4.931", "O -0.930 -1.761 -0.136", "Si -0.779 -3.126 -1.041", "F 2.908 0.207 -1.349", "O 1.450 2.517 -0.988", "O 1.949 -0.944 -3.167", "O -0.500 -0.035 -3.299", "H 1.954 -0.313 -0.003", "H 0.106 1.508 -0.782", "H -0.940 -0.830 2.756", "H -2.206 0.037 1.875", "H 0.428 1.298 2.919", "H -0.809 2.177 2.000", "H 0.621 -3.283 -1.507", "H -1.162 -4.293 -0.211", "H -1.681 -3.034 -2.213", "H 1.391 3.076 -1.779", "H -1.194 -0.682 -3.498", "H 2.107 1.824 -1.211", "H 1.932 -1.896 -2.969", "H 2.466 -0.343 -2.206", "H 0.983 -0.652 -3.249", "H -0.658 0.250 -2.366"], "saddle 1": ["O 1.786 -0.067 2.334", "Si 0.734 0.555 1.207", "O 1.066 2.075 0.573", "C -0.176 -0.617 0.063", "C -1.636 -0.908 0.419", "C -2.286 -1.881 -0.531", "F -2.285 -1.442 -1.821", "F -3.584 -2.113 -0.218", "F -1.678 -3.092 -0.551", "O -0.466 1.031 2.294", "Si -0.867 0.852 3.867", "F 2.395 0.033 -0.086", "O 0.484 -1.434 -3.451", "O 2.140 0.339 -2.446", "O 0.974 2.618 -2.102", "H 2.600 -0.409 1.936", "H 0.585 2.774 1.042", "H 0.398 -1.555 0.028", "H -0.120 -0.188 -0.949", "H -1.734 -1.349 1.422", "H -2.250 0.004 0.401", "H -2.204 1.461 4.077", "H -0.933 -0.583 4.251", "H 0.108 1.532 4.760", "H 0.850 -2.332 -3.423", "H 0.048 2.655 -2.388", "H -0.326 -1.479 -2.916", "H 1.506 -0.355 -2.816", "H 2.272 0.154 -1.391", "H 1.656 1.235 -2.464", "H 0.943 2.486 -1.121"], "intermediate 1": ["O 2.947 0.296 0.638", "Si 1.682 -0.673 0.094", "O 1.742 -1.425 -1.432", "C 0.158 -0.938 1.178", "C -0.367 0.322 1.873", "C -1.457 0.051 2.875", "F -2.527 -0.603 2.333", "F -1.053 -0.714 3.916", "F -1.955 1.191 3.412", "O 0.983 0.789 -0.708", "Si 1.575 2.325 -0.779", "F 2.491 -2.091 0.761", "O -3.266 -0.018 -0.505", "O -1.180 0.457 -1.963", "O -0.349 -1.662 -3.109", "H 3.625 -0.189 1.129", "H 2.156 -2.299 -1.377", "H -0.635 -1.358 0.534", "H 0.392 -1.707 1.928", "H -0.782 1.039 1.151", "H 0.427 0.844 2.430", "H 1.686 2.956 0.559", "H 2.889 2.402 -1.465", "H 0.594 3.110 -1.574", "H -1.976 0.275 -1.356", "H -3.869 0.743 -0.495", "H -3.055 -0.184 0.429", "H -0.321 0.612 -1.392", "H -0.972 -0.393 -2.502", "H 0.479 -1.630 -2.559", "H -0.062 -1.528 -4.026"], "saddle 2": ["O 1.917 1.135 1.535", "Si 0.673 1.608 0.495", "O -0.474 2.742 0.953", "C 0.476 0.660 -1.118", "C -0.969 0.606 -1.627", "C -1.101 0.036 -3.016", "F -0.461 0.771 -3.956", "F -0.593 -1.225 -3.127", "F -2.393 -0.047 -3.413", "O -0.427 0.379 1.403", "Si -1.784 0.730 2.308", "F 1.682 2.844 -0.182", "O -0.638 -3.166 -0.803", "O 0.216 -1.948 1.406", "O 2.810 -1.455 1.613", "H 2.717 1.669 1.410", "H -0.260 3.654 0.711", "H 0.849 -0.365 -0.962", "H 1.123 1.124 -1.877", "H -1.427 1.607 -1.673", "H -1.603 -0.011 -0.974", "H -2.879 1.272 1.474", "H -1.482 1.645 3.431", "H -2.218 -0.576 2.865", "H 3.337 -1.619 0.816", "H -0.074 -3.907 -1.077", "H -0.638 -2.560 -1.563", "H -0.111 -0.777 1.378", "H -0.061 -2.400 0.559", "H 2.577 -0.494 1.577", "H 1.216 -1.932 1.435"], "intermediate 2": ["O 0.755 -1.146 2.199", "Si 0.979 -1.219 0.549", "O 2.192 -0.316 -0.172", "C -0.374 -1.881 -0.565", "C -1.724 -2.054 0.139", "C -2.837 -2.448 -0.798", "F -4.018 -2.604 -0.148", "F -3.058 -1.523 -1.766", "F -2.602 -3.618 -1.441", "O -0.006 0.506 0.627", "Si -0.313 1.432 1.999", "F 1.919 -2.635 0.615", "O 0.936 3.654 -1.503", "O -0.756 1.574 -1.561", "O 2.814 2.346 -0.035", "H 1.194 -1.843 2.708", "H 2.992 -0.823 -0.375", "H -0.483 -1.181 -1.409", "H -0.046 -2.842 -0.987", "H -2.051 -1.123 0.625", "H -1.679 -2.832 0.916", "H 0.941 1.707 2.729", "H -0.877 2.700 1.479", "H -1.307 0.768 2.867", "H 2.568 1.389 -0.036", "H 1.354 3.918 -2.336", "H -0.300 0.906 -0.276", "H -0.151 2.360 -1.656", "H -0.565 0.999 -2.318", "H 2.846 2.602 0.899", "H 1.657 3.228 -0.970"], "saddle 3": ["O 1.006 -1.468 1.950", "Si 1.220 -1.389 0.317", "O 2.254 -0.223 -0.249", "C -0.225 -1.797 -0.781", "C -1.500 -2.181 -0.023", "C -2.681 -2.419 -0.929", "F -3.788 -2.773 -0.230", "F -3.022 -1.321 -1.648", "F -2.470 -3.409 -1.831", "O -0.059 0.528 0.768", "Si -0.298 1.156 2.285", "F 2.199 -2.714 0.112", "O 0.729 3.660 -1.575", "O -1.183 1.767 -1.254", "O 2.443 2.501 0.200", "H 1.539 -2.128 2.420", "H 3.120 -0.545 -0.545", "H -0.415 -0.929 -1.430", "H 0.087 -2.625 -1.437", "H -1.804 -1.388 0.676", "H -1.362 -3.103 0.561", "H 0.994 1.326 2.985", "H -0.944 2.484 2.125", "H -1.190 0.285 3.086", "H 2.351 1.528 0.075", "H 0.459 4.517 -1.212", "H -0.491 0.984 -0.018", "H -1.198 1.202 -2.042", "H -0.529 2.487 -1.453", "H 3.376 2.690 0.021", "H 1.385 3.297 -0.925"], "the products' complex": ["O -1.198 1.200 1.621", "Si -0.572 -0.305 1.704", "O -1.387 -1.377 0.791", "C 1.243 -0.212 1.360", "C 1.929 -1.574 1.215", "C 3.410 -1.465 0.948", "F 3.987 -2.682 0.804", "F 3.693 -0.774 -0.183", "F 4.080 -0.841 1.948", "O -0.604 0.825 -2.331", "Si 0.637 -0.156 -2.829", "F -0.741 -0.860 3.221", "O -3.693 1.384 0.768", "O -0.212 2.706 -0.500", "O -2.813 -0.299 -1.219", "H -2.166 1.319 1.380", "H -1.936 -1.060 0.025", "H 1.705 0.372 2.174", "H 1.372 0.380 0.440", "H 1.823 -2.185 2.125", "H 1.504 -2.149 0.379", "H 0.229 -0.735 -4.130", "H 0.873 -1.253 -1.859", "H 1.888 0.628 -2.984", "H -3.323 -0.839 -1.842", "H -3.926 2.270 0.452", "H -0.415 1.540 -1.653", "H -0.490 2.255 0.329", "H 0.724 2.924 -0.369", "H -3.541 0.846 -0.045", "H -2.079 0.114 -1.739"], "saddle 4": ["O -1.704 -0.326 -2.043", "Si -0.678 -0.334 -0.709", "O 0.093 -1.766 -0.241", "C -0.725 1.066 0.553", "C 0.325 2.168 0.409", "C 0.230 3.231 1.473", "F -0.959 3.885 1.471", "F 1.183 4.187 1.325", "F 0.385 2.740 2.729", "O 0.663 0.208 -1.649", "Si 0.953 0.696 -3.171", "F -2.174 -1.034 0.227", "O -2.063 -1.751 2.622", "O 2.594 -2.397 -1.237", "O 0.182 -2.536 2.229", "H -2.602 -0.619 -1.833", "H 0.981 -1.898 -0.650", "H -0.643 0.601 1.550", "H -1.736 1.504 0.513", "H 1.346 1.765 0.467", "H 0.237 2.690 -0.555", "H 0.110 1.859 -3.564", "H 0.731 -0.385 -4.170", "H 2.377 1.116 -3.266", "H 2.530 -2.708 -2.154", "H -2.226 -1.441 1.666", "H -2.677 -2.483 2.801", "H 0.225 -2.249 1.251", "H 3.177 -1.623 -1.289", "H -0.970 -2.165 2.540", "H 0.838 -2.001 2.706"], "intermediate 3": ["O 0.583 -1.246 1.482", "Si -0.132 -0.882 0.009", "O 0.692 0.878 0.175", "C -1.800 -0.025 -0.043", "C -2.109 0.523 -1.442", "C -3.404 1.292 -1.516", "F -4.483 0.551 -1.162", "F -3.415 2.383 -0.710", "F -3.652 1.747 -2.770", "O 0.778 -1.004 -1.374", "Si 0.979 -2.143 -2.545", "F -0.761 -2.471 -0.157", "O 0.484 2.131 2.530", "O 2.440 0.195 2.857", "O 3.356 0.885 0.347", "H 0.420 -2.153 1.781", "H 0.494 1.373 1.020", "H -2.580 -0.739 0.260", "H -1.806 0.798 0.689", "H -2.187 -0.286 -2.184", "H -1.325 1.212 -1.790", "H 1.579 -3.383 -1.994", "H 1.899 -1.570 -3.555", "H -0.311 -2.473 -3.200", "H -0.315 1.937 3.043", "H 3.284 0.605 1.289", "H 1.179 1.542 2.903", "H 1.798 -0.433 2.441", "H 1.691 0.874 0.106", "H 2.824 -0.269 3.616", "H 3.800 0.151 -0.104"], "saddle 5": ["O 1.739 -1.088 -1.056", "Si 0.326 -0.194 -1.571", "O -0.826 -0.910 -2.562", "C 0.191 1.608 -1.037", "C -1.236 2.056 -0.706", "C -1.318 3.460 -0.165", "F -0.634 3.623 0.996", "F -0.828 4.392 -1.021", "F -2.598 3.828 0.101", "O -0.482 -0.820 -0.145", "Si -1.609 -1.990 0.068", "F 1.292 0.205 -2.976", "O 0.000 0.384 2.260", "O 1.810 -1.453 3.025", "O 2.143 -2.635 0.742", "H 2.510 -1.051 -1.644", "H -0.639 -0.824 -3.508", "H 0.615 2.259 -1.814", "H 0.829 1.722 -0.144", "H -1.700 1.409 0.052", "H -1.882 2.032 -1.597", "H -1.217 -3.271 -0.574", "H -2.943 -1.589 -0.448", "H -1.732 -2.222 1.531", "H 1.890 -1.847 -0.155", "H -0.168 0.023 1.354", "H 0.367 1.269 2.115", "H 1.409 -2.009 3.711", "H 1.564 -3.413 0.682", "H 1.987 -2.213 1.656", "H 1.140 -0.743 2.831"]}, "run_times": ["search by a learned potential (OrbMol-v2) plus a model of solvation (31 atoms): 999 s on 32 vCPUs (AMD EPYC).", "convergence of saddles, with the descents to their ends, by B3LYP-D4 in C-PCM water, in PySCF, 6 runs (31 atoms): 818 to 2,448 s each on 16 vCPUs (AMD EPYC).", "relaxation of the lowest candidates by B3LYP-D4 in C-PCM water, in PySCF, 5 runs (31 atoms): 499 to 1,042 s each on 16 vCPUs (AMD EPYC, Intel Xeon).", "vibrations by B3LYP-D4 in C-PCM water, in PySCF, 10 runs (31 atoms): 773 to 1,083 s each on 32 vCPUs (AMD EPYC, Intel Xeon).", "def2-TZVPD single points in PySCF, in four functionals in SMD water, and in ωB97M-V also in C-PCM and a vacuum, 12 runs (31 atoms): 870 to 1,359 s each on 8 vCPUs (AMD EPYC, Intel Xeon).", "search by a learned potential (OrbMol-v2) plus a model of solvation, 3 runs (11 to 20 atoms): 81 to 314 s each on 16 vCPUs (AMD EPYC).", "relaxation of the lowest candidates by B3LYP-D4 in C-PCM water, in PySCF, 2 runs (16 to 20 atoms): 164 to 427 s each on 8 vCPUs (AMD EPYC, Intel Xeon).", "vibrations by B3LYP-D4 in C-PCM water, in PySCF, 2 runs (16 to 20 atoms): 151 to 453 s each on 16 vCPUs (AMD EPYC).", "relaxation of the lowest candidates by B3LYP-D4 in C-PCM water, in PySCF, 3 runs (2 to 11 atoms): 12 to 117 s each on 4 vCPUs (AMD EPYC).", "vibrations by B3LYP-D4 in C-PCM water, in PySCF, 3 runs (2 to 11 atoms): 7 to 113 s each on 4 vCPUs (AMD EPYC).", "search by a learned potential (OrbMol-v2) plus a model of solvation, 2 runs (2 to 6 atoms): 11 to 18 s each on 4 vCPUs (AMD EPYC).", "def2-TZVPD single points in PySCF, in four functionals in SMD water, and in ωB97M-V also in C-PCM and a vacuum, 5 runs (2 to 20 atoms): 11 to 508 s each on 4 vCPUs (AMD EPYC)."]}